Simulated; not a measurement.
{"formula": "LiAlB2O5", "space_group": "C2/c", "property": "lattice thermal conductivity", "of": {"temperature_K": 300}, "method": {"name": "the phonons' Boltzmann equation with three-phonon, four-phonon and isotope scattering, and wave-like tunnelling between branches, on forces from r²SCAN", "program": "The DFT code, and phono3py 4.13, with our own scripts for the force constants, the four-phonon rates and the isotopes' scattering", "known_error": "In our test of r²SCAN near 300 K on 44 crystals that are bonded in three dimensions, it lay typically 13% above single crystals' measured values and 50% above polycrystals', and one in ten was off by a factor of 2. Our first tests had four-phonon rates from the quartic constants alone. With this record's method, on r²SCAN's or r²SCAN+rVV10's forces from the DFT code, 68 crystals' conductivities near 300 K lay a median of 12% above their measured values, and missed them by a factor of 1.3 on average. Most of those have no molecular ion."}, "notes": ["The crystal is taken as perfectly ordered, and any mixing of its elements on one kind of site, as in a solid solution, would usually lower the conductivity, and greatly if their masses differ widely.", "The conductivity is a mean over directions, for the perfect lattice as it is at 0 K, whether or not that survives to this temperature.", "The force constants were fitted to the forces in 70 randomly displaced supercells, with Born charges found by perturbation theory with r²SCAN.", "The strongest bonds set the cubic forces' share, which says little of a loosely held atom.", "The carriers' medians are weighted by the heat that each mode carries, and that of the free path needn't be the product of the other two. These medians follow whichever modes still carry the heat, so more scattering can raise them.", "Branches are counted from the lowest at each wavevector.", "The phonons' mesh has 90 wavevectors, and a listed mode's share of the heat is that of all its equivalent wavevectors together. The modes nearest Γ also stand for the longer waves that the mesh misses, so their shares, and those of the lowest frequencies, depend on the mesh.", "Tunnelling between branches is in the conductivity, and is left out of the shares of the heat and of the medians.", "An element's sites are numbered in the order in which the structure lists them.", "Wavevectors q are in the reciprocal axes of the conventional cell.", "The remaining notes are on the crystal's structure and ground state.", "The gap in r²SCAN is typically 20 to 30% too narrow, by our tests."], "values": {"conductivity_W_per_m_K": 3.0, "conductivity_by_axis_W_per_m_K": {"a": 2.7, "b": 2.8, "c": 3.6}, "principal_conductivities_W_per_m_K": [2.6, 2.8, 3.7], "isotopically_pure_conductivity_W_per_m_K": 3.1, "conductivity_in_100_nm_grains_W_per_m_K": 2.5, "conductivity_by_axis_within_one_100_nm_grain_W_per_m_K": {"a": 2.2, "b": 2.3, "c": 2.9}, "frequency_below_which_heat_is_carried_in_100_nm_grains_cm-1": {"50%": 68, "90%": 249}, "percent_of_heat_by_the_lowest_three_branches_in_100_nm_grains": 65, "lattice_thermal_diffusivity_mm2_per_s": 1.4, "isochoric_heat_capacity_MJ_per_m3_K": 2.14, "heat_carriers": {"median_free_path_nm": 22, "median_speed_km_per_s": 2.9, "median_lifetime_ps": 6.2, "percent_of_heat_capacity_that_carries_half_the_heat": 0.85}, "frequency_below_which_heat_is_carried_cm-1": {"50%": 62, "90%": 215}, "percent_of_heat_by_frequency_cm-1": {"0 to 50": 25, "50 to 100": 50, "100 to 150": 8, "150 to 200": 5, "200 to 250": 4, "250 to 300": 1, "300 to 350": 1, "350 to 400": 1, "over 400": 5}, "percent_of_heat_by_branch": {"1": 28, "2": 29, "3": 15, "4": 2, "5": 1, "6": 1, "7 to 108": 23}, "modes_that_carry_the_most_heat": [{"branch": 2, "at": "q = (0, 1/3, 1/5)", "equivalent_wavevectors": 4, "frequency_cm-1": 57, "speed_km_per_s": 3.9, "lifetime_ps": 9.1, "percent_of_heat": 4.2}, {"branch": 2, "at": "q = (0, 1/3, 0)", "equivalent_wavevectors": 2, "frequency_cm-1": 49, "speed_km_per_s": 4.0, "lifetime_ps": 12, "percent_of_heat": 3.8}, {"branch": 2, "at": "q = (0, 0, 1/5)", "equivalent_wavevectors": 2, "frequency_cm-1": 27, "speed_km_per_s": 3.1, "lifetime_ps": 31, "percent_of_heat": 3.8}, {"branch": 1, "at": "q = (0, 1/3, 1/5)", "equivalent_wavevectors": 4, "frequency_cm-1": 53, "speed_km_per_s": 3.5, "lifetime_ps": 10, "percent_of_heat": 3.7}, {"branch": 1, "at": "q = (1/3, 0, −1/5)", "equivalent_wavevectors": 2, "frequency_cm-1": 35, "speed_km_per_s": 3.3, "lifetime_ps": 17, "percent_of_heat": 3.6}, {"branch": 3, "at": "q = (1/3, 0, −1/5)", "equivalent_wavevectors": 2, "frequency_cm-1": 60, "speed_km_per_s": 4.5, "lifetime_ps": 8.6, "percent_of_heat": 3.4}, {"branch": 1, "at": "q = (0, 0, 1/5)", "equivalent_wavevectors": 2, "frequency_cm-1": 25, "speed_km_per_s": 2.9, "lifetime_ps": 31, "percent_of_heat": 3.3}, {"branch": 2, "at": "q = (1/3, 1/3, −1/5)", "equivalent_wavevectors": 4, "frequency_cm-1": 52, "speed_km_per_s": 3.4, "lifetime_ps": 8.9, "percent_of_heat": 3.2}], "heat_capacity_weighted_anharmonic_linewidth_percent_of_frequency": 2.5, "cubic_forces_at_classical_thermal_displacements_percent_of_harmonic": 13, "four_phonon_percent_of_heat_carrying_phonons_scattering": 8, "tunnelling_percent_of_conductivity": 18}, "structure": {"cell": {"a": 9.903, "b": 10.067, "c": 9.334, "beta": 120.03}, "sites": [["Li", "4e", 0, 0.1201, 0.25], ["Li", "4e", 0, 0.6634, 0.25], ["Al", "8f", 0.1956, 0.3472, 0.1515], ["B", "8f", 0.0671, 0.1695, 0.5274], ["B", "8f", 0.2316, 0.4923, 0.9056], ["O", "8f", 0.0576, 0.2219, 0.1085], ["O", "8f", 0.1194, 0.2051, 0.686], ["O", "8f", 0.1409, 0.0707, 0.4827], ["O", "8f", 0.1569, 0.4832, 0.242], ["O", "8f", 0.1863, 0.3905, 0.9669]], "relaxed_in": "r²SCAN", "starting_structure": "a calculated one from the Materials Project"}, "ground_state": {"method": "r²SCAN", "program": "dft", "energy_above_hull_meV_per_atom": 18, "magnetic_order": "none"}, "notes_on_the_results": {"notes": ["The isotopes' scattering is by Tamura's formula, with each atom's density of modes from our own sum over 9,259 wavevectors, in place of phono3py's widths.", "The four-phonon rates are our own sum of the golden rule. Beside the quartic constants, their amplitude has the cubic ones in second order, which cancel much of the quartic term where stiff bonds swing.", "Resonances, which the three-phonon rates already count, are subtracted from the four-phonon ones, and a rate that then falls below zero is set to zero.", "The direction of the lowest principal value lies 11° from a.", "The conductivity may not be converged, since the mesh of phonons has only 90 wavevectors.", "The conductivity would be 7% higher without four-phonon scattering, and unchanged in the relaxation-time approximation.", "Our own correction for the longest sound waves, which phono3py's mesh samples poorly, gives 16% of the conductivity.", "The grains' walls are taken to scatter every phonon. The conductivity in grains includes 0.55 W/(m K) of tunnelling, which was calculated again with the walls' scattering added to the modes' widths. The values by axis within one grain include tunnelling.", "Tunnelling isn't calculated again for the mean values without four-phonon scattering and with one isotope of each element, but is held at 0.55 W/(m K).", "By the fitted force constants, the lowest optical mode at Γ is 91 cm⁻¹, moving the atoms mostly along b, with 57% of its kinetic energy on O (14% on O1 and 13% on O4), 25% on Al and 16% on B; and the lowest mode of the waves that double the cell, at q = (1/2, 1/2, 0), is 44 cm⁻¹, with 65% of its kinetic energy on O (26% on O4 and 15% on O5), 18% on Al and 13% on B. A mode can be low because its atoms are heavy, so these shares needn't show which atom is held most loosely.", "A separate calculation of its harmonic spectrum, by frozen waves, found no imaginary mode at its own wavevectors."]}, "run_times": {"this_property": ["Drawing of randomly displaced supercells: 5 s on 4 vCPUs (AMD EPYC).", "r²SCAN single point, 74 runs: from 7 s (108 atoms, 4 k-points) to 58 s (180 atoms, 4 k-points) on 16 vCPUs, summing to 23 min.", "r²SCAN DFPT permittivity and Born charges with their ground state (36 atoms, 32 k-points, further k-points of its own for the field's response): 63 s on 16 vCPUs (Intel Xeon).", "phono3py and our own script, phonon Boltzmann transport with three-phonon scattering and randomly sampled four-phonon processes, after a fit of force constants to given forces (36 atoms, 90 three-phonon q-points): 26 min on 16 vCPUs (AMD EPYC).", "Together these used 13 vCPU-hours."]}}